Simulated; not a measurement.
{"formula": "Fr4TlBr5", "space_group": "I4", "property": "refractive index and optical absorption", "method": {"name": "r²SCAN+rVV10 by independent particles, moved to HSE06's gap, without excitons, local fields, phonons or spin–orbit coupling", "program": "dft", "known_error": "In our tests on 54 crystals with direct gaps over 1.2 eV, it missed the refractive index measured below the gap by 3% on average, while Abbe numbers were about a quarter too high, and absorption near the edge was often only half the measured."}, "notes": ["If p, d or f levels of Tl form a band edge, spin–orbit coupling mixes them, which can shrink the spread between polarisations.", "The onsets share the error of HSE06's gap. In our tests on ten halides of Tl or Pb, HSE06 without spin–orbit coupling missed the measured gap by 0.3 eV on average, either way.", "In our tests on five halides of Tl or Pb, HSE06's gap with the coupling was 0.4 to 1.0 eV narrower than the measured one.", "Coordinates of k are in the reciprocal axes of the conventional cell.", "The remaining notes are on the crystal's structure and ground state.", "Nearly all the compounds of Fr from which the hull is built are copies of like elements' compounds, so a missing competing phase is likelier than usual.", "Without spin–orbit coupling, the gap in r²SCAN+rVV10 of a halide of Tl or Pb is typically about 10% too narrow.", "With spin–orbit coupling a gap in r²SCAN+rVV10 is usually too narrow, so it needn't be nearer the real one than the gap without."], "caution": "Some of these results are doubtful; see the notes after them.", "structure": {"cell": {"a": 11.355, "c": 7.29}, "sites": [["Fr", "8c", 0.0933, 0.2993, 0], ["Tl", "2a", 0, 0, 0.5047], ["Br", "2a", 0, 0, 0.0769], ["Br", "8c", 0.095, 0.281, 0.5003]], "relaxed_in": "r²SCAN+rVV10", "starting_structure": "a guess, made by putting other elements into another crystal's structure, with its cell estimated from like compounds, by learned potentials and a fit to DFT's volumes"}, "values": {"refractive_index_at_long_wavelengths": 1.74, "electronic_permittivity": 3.04, "refractive_index_at_589_nm": 1.78, "birefringence_at_long_wavelengths": 0.002, "birefringence_at_589_nm": 0.0, "abbe_number": 27, "onset_of_direct_absorption_at_1_per_μm_eV": 4.77, "onset_above_band_gap_eV": 0.03, "onset_of_direct_absorption_at_10_per_μm_eV": 4.77, "direct_absorption_at_589_nm_per_μm": 0, "efficiency_of_an_ideal_solar_cell_0.5_μm_thick_by_direct_absorption_percent": 0.0}, "ground_state": {"method": "r²SCAN+rVV10", "program": "dft", "energy_above_hull_meV_per_atom": 60, "magnetic_order": "none"}, "notes_on_the_results": {"notes": ["Every transition is moved up by 0.55 eV, which makes the least direct gap 4.77 eV, as in HSE06. The band gap in HSE06 is 4.74 eV, and without phonons nothing is absorbed between the two.", "The transition across r²SCAN+rVV10's least direct gap, at the zone-boundary point k = (0.5, 0, 0.5), is allowed: its Kane energy 2|p|²/m is 2.08 eV, as a mean over polarisations (0.10 across c and 6.0 along c).", "Some polarisation reaches 1 per μm at 4.77 eV, and at 5.05 eV all of them do, a spread of 0.28 eV. By axis, it is first reached at 5.05 eV across c and 4.77 eV along c.", "Up to 12 eV, the mean ε₂, smoothed by 0.1 eV, has peaks of 3.2 at 5.7 eV, 4.1 at 6.3 eV, 2.5 at 7.9 eV and 3.8 at 9.4 eV.", "Spin–orbit coupling, which is left out, narrows the least direct gap by 0.36 eV, and may move the onsets by as much."]}, "run_times": {"this_property": ["HSE06 single point with band energies (10 atoms, 3×3×3 k-mesh, bands at 5 k-points): 30 s on 32 vCPUs (Intel Xeon).", "r²SCAN+rVV10 single point with independent-particle optics, 2 runs (10 atoms, 45 k-points): 2.2 min (1 k-point for the optics, 35 empty bands) and 7.0 min (77 empty bands, k·p interpolation between the k-points) on 4 vCPUs (Intel Xeon).", "Together these used 53 vCPU-minutes."]}}